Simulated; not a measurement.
{"formula": "CaCu3(P2O7)2", "space_group": "P2_1/c", "property": "magnetic ground state among collinear orders", "method": {"name": "r²SCAN+U (U = 3 eV on Cu)", "program": "dft", "known_error": "It can choose the wrong order, or give one to a crystal that really has none, and on three antiferromagnets of divalent Cu in our tests, r²SCAN with a U made the strongest coupling 1.3 to 1.9 times the measured one. Its competing phases and elements may have used any of our builds. Put on one zero, their energies agreed within 0.13 meV per atom in nine of ten, but about one magnetic run in fifty ended in another state."}, "notes": ["The moments are spins alone, and a site's is that within a sphere whose radius is about 0.4 of its atom's shortest bond.", "A label such as Cu1 counts that element's sites, in the structure's order.", "In our tests on ten oxides and oxychlorides of divalent Cu, the gap in r²SCAN with a U missed measured ones by 0.4 eV on average, and was from 1.0 too narrow to 0.4 too wide."], "caution": "Some of these results are doubtful; see the notes after them.", "structure": {"cell": {"a": 7.244, "b": 7.714, "c": 9.384, "beta": 109.89}, "sites": [["Ca", "2a", 0, 0, 0], ["Cu", "2b", 0.5, 0, 0], ["Cu", "4e", 0.311, 0.1284, 0.4783], ["P", "4e", 0.0954, 0.048, 0.6998], ["P", "4e", 0.3949, 0.7145, 0.1962], ["O", "4e", 0.1157, 0.5076, 0.817], ["O", "4e", 0.1262, 0.1784, 0.5882], ["O", "4e", 0.1822, 0.635, 0.1704], ["O", "4e", 0.2049, 0.0977, 0.8644], ["O", "4e", 0.3469, 0.6126, 0.6126], ["O", "4e", 0.4898, 0.7226, 0.3686], ["O", "4e", 0.4975, 0.5915, 0.1226]], "relaxed_in": "r²SCAN+U (U = 3 eV on Cu)", "starting_structure": "a calculated one from the Materials Project"}, "values": {"magnetic_order": "ferrimagnetic", "kind_of_order_is_decided_in_this_method": false, "net_moment_μB_per_formula_unit": 1.0, "magnetisation_T": 0.047, "site_moments_μB": {"Cu1": 0.78, "Cu2": [0.78, -0.78], "O1": [0.04, -0.04], "O2": [0.04, -0.04], "O5": 0.05, "O6": [0.06, -0.01], "O7": [0.04, -0.04]}, "list_of_orders": [{"order": "spins opposed in all of the Cu1–Cu2 pairs at 3.15 Å, none at 4.72 Å, all of the Cu2–Cu2 pairs at 5.06 Å and all of the Cu1–Cu1 pairs at 6.07 Å", "energy_meV_per_magnetic_atom": -1.4}, {"order": "spins opposed in half of the Cu1–Cu2 pairs at 3.15 Å, half at 4.72 Å, all of the Cu2–Cu2 pairs at 5.06 Å and all of the Cu1–Cu1 pairs at 6.07 Å", "energy_meV_per_magnetic_atom": -1.1}, {"order": "the ground state's order (spins opposed in half of the Cu1–Cu2 pairs at 3.15 Å, half at 4.72 Å, all of the Cu2–Cu2 pairs at 5.06 Å and none of the Cu1–Cu1 pairs at 6.07 Å)", "energy_meV_per_magnetic_atom": -1.1}, {"order": "parallel spins", "energy_meV_per_magnetic_atom": 0}]}, "ground_state": {"method": "r²SCAN+U", "program": "dft", "energy_above_hull_meV_per_atom": 27}, "notes_on_the_results": {"notes": ["By their coarse meshes of k-points, the list's energies can be several meV off.", "The magnetic order is undecided, since the lowest states are too close to rank with confidence. One of them has opposed spins and no net moment, and the values are for another. Spins are opposed in half of the Cu1–Cu2 pairs at 3.15 Å and in all of the Cu2–Cu2 pairs at 3.29 Å.", "No state is clearly lower than this one, of those found from 19 collinear starts. The list's distances and energies, per Cu, are from rougher runs with fewer k-points, on the structure relaxed from parallel spins. With the full k-points, and relaxed only where that promised a gain, this state lies 1.1 meV per Cu below parallel spins. Relaxing this order promised next to no gain, so its structure is the one to which the parallel start relaxed. The gap depends on the order: in r²SCAN+U and on the same k-points, another state, with opposed spins and no net moment, has a gap that is 0.14 eV wider. In the rougher runs, an opposed order at −1.4 meV per Cu has a gap in r²SCAN+U that is 0.24 eV wider than parallel spins'. The list leaves out further states, from −0.8 up.", "The electrons with a U may settle in several states, and this is the lowest that a search found in this cell."]}}